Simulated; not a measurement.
{"formula": "ZrTa3V8", "space_group": "P3m1", "property": "relaxed structure and formation energy", "method": {"name": "r²SCAN", "program": "dft", "known_error": "On alloys and other crystals with few anions or none in our tests, it missed measured formation enthalpies by 0.05 eV per atom and volumes by 1.5% on average. Its competing phases and elements may have used any of our builds. Put on one zero, their energies agreed within 0.13 meV per atom in nine of ten, but about one magnetic run in fifty ended in another state."}, "notes": ["A learned potential took the relaxation's first steps, and DFT finished it. No distortion of lower symmetry was looked for, except any that an order of spins or orbitals brings, so the crystal may be unstable against one.", "The values with spin–orbit coupling rest on a further run, with no atom moved. All the others leave it out.", "The hull is built from a list of measured and predicted phases of these elements, in the same method. Most of those were relaxed by a learned potential and then loosely by DFT, which in a few left the potential's cell as it was.", "In our tests the cohesive energies of 22 transition metals missed by 0.4 eV per atom on average, and a compound carries its elements' errors in proportion.", "The states at the Fermi level are averaged over about 0.1 eV.", "A label such as Ta1 counts that element's sites, in the structure's order.", "The formation energy is relative to ω-Zr (lower in r²SCAN than its usual form), bcc Ta and bcc V.", "Our list of phases has no other structure of this formula, so none was compared."], "values": {"formation_energy_eV_per_atom": -0.07, "energy_above_hull_meV_per_atom": 33, "cohesive_energy_eV_per_atom": 5.65, "band_gap_eV": 0.0, "states_at_fermi_level_per_eV_per_atom": 1.16, "unenhanced_sommerfeld_coefficient_mJ_per_K2_per_mol_of_atoms": 2.74, "density_g_per_cm3": 9.44, "volume_Å3_per_atom": 15.27, "magnetic_order": "none", "formation_energy_with_spin_orbit_eV_per_atom": -0.073, "band_gap_with_spin_orbit_eV": 0.0, "states_at_fermi_level_with_spin_orbit_per_eV_per_atom": 1.15, "dimensions_of_bonding": 3, "is_polar": true, "nearest_neighbours_Å": {"V–V": 2.49, "Ta–V": 2.86, "Zr–V": 2.97}, "neighbours": {"Zr": "12 V (3 at 2.97, 3 at 2.98 and 6 at 2.99 Å) and 4 Ta (1 at 3.11 and 3 at 3.13 Å)", "Ta1": "12 V (3 at 2.86, 6 at 2.97 and 3 at 2.98 Å), 3 Ta at 3.10 Å and 1 Zr at 3.11 Å", "Ta2": "12 V (3 at 2.90, 6 at 2.95 and 3 at 2.98 Å) and 4 Ta (1 at 3.01 and 3 at 3.10 Å)", "Ta3": "12 V (6 at 2.97, 3 at 2.99 and 3 at 3.00 Å), 1 Ta at 3.01 Å and 3 Zr at 3.13 Å", "V1": "6 V (3 at 2.49 and 3 at 2.50 Å) and 6 Ta at 2.98 Å [icosahedron]", "V2": "6 V (3 at 2.56 and 3 at 2.57 Å), 3 Zr at 2.98 Å and 3 Ta at 2.99 Å [icosahedron]", "V3": "6 V at 2.49 to 2.60 Å, 4 Ta (1 at 2.90, 2 at 2.97 and 1 at 3.00 Å) and 2 Zr at 2.99 Å [icosahedron]", "V4": "6 V at 2.49 to 2.59 Å, 5 Ta (1 at 2.86, 2 at 2.95 and 2 at 2.97 Å) and 1 Zr at 2.97 Å [icosahedron]"}, "lowest_mixture_of_other_formulas": [{"formula": "TaV2", "space_group": "P6_3/mmc", "share_of_atoms": 0.75, "formation_energy_eV_per_atom": -0.136, "structure_is_by_analogy": true}, {"formula": "V", "share_of_atoms": 0.167}, {"formula": "Zr", "share_of_atoms": 0.083}], "energy_above_that_mixture_meV_per_atom": 33}, "structure": {"cell": {"a": 5.092, "c": 8.16}, "sites": [["Zr", "1a", 0, 0, 0], ["Ta", "1a", 0, 0, 0.3805], ["Ta", "1b", "1/3", "2/3", 0.5005], ["Ta", "1b", "1/3", "2/3", 0.8697], ["V", "1c", "2/3", "1/3", 0.4383], ["V", "1c", "2/3", "1/3", 0.9367], ["V", "3d", 0.4965, 0.5035, 0.1926], ["V", "3d", 0.836, 0.164, 0.6825]], "relaxed_in": "r²SCAN", "before_relaxation": {"source": "a calculated one from the Alexandria database", "space_group": "P3m1", "cell": {"a": 5.104, "c": 8.233}, "sites": [["Zr", "1a", 0, 0, 0], ["Ta", "1a", 0, 0, 0.3796], ["Ta", "1b", "1/3", "2/3", 0.5007], ["Ta", "1b", "1/3", "2/3", 0.8695], ["V", "1c", "2/3", "1/3", 0.4382], ["V", "1c", "2/3", "1/3", 0.9366], ["V", "3d", 0.4965, 0.5035, 0.1922], ["V", "3d", 0.8361, 0.1639, 0.6828]]}}, "notes_on_the_results": {"notes": ["The TaV₂ in the mixture lies 15 meV per atom below a measured form, which is in space group Fd-3m (COD 1527465).", "No lower state came from starting with parallel or opposed spins."]}, "run_times": {"relaxation_and_ground_state": ["The learned potential PET-OMat, first guess at the structure, which DFT may not use (12 atoms): 11 s on 4 vCPUs (AMD EPYC).", "r²SCAN single point, 12 runs (12 atoms): from 15 s (240 k-points, light settings) to 40 s (240 k-points, spin-polarised, light settings) on 4 vCPUs (AMD EPYC), summing to 6.2 min.", "r²SCAN single point, 7 runs (spin-polarised, light settings): from 14 s (12 atoms, 240 k-points) to 53 s (24 atoms, 144 k-points) on 16 vCPUs (AMD EPYC), summing to 3.7 min.", "r²SCAN relaxation (12 atoms, 243 k-points, 5 steps): 11 s on 16 vCPUs (AMD EPYC).", "r²SCAN single point with band energies (12 atoms, 288 k-points, bands at 173 k-points): 18 s on 16 vCPUs (AMD EPYC).", "r²SCAN single point with density of states (12 atoms, 144 k-points, 1,152-point k-mesh for the density of states): 14 s on 16 vCPUs (AMD EPYC).", "r²SCAN+SOC single point with density of states (12 atoms, 144 k-points, 1,152-point k-mesh for the density of states): 45 s on 16 vCPUs (AMD EPYC).", "Together these used 1.8 vCPU-hours."]}}